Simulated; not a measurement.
{"formula": "Y2Te3", "space_group": "R-3m", "property": "self-trapping of a carrier as a small polaron", "of": {"carrier": "hole"}, "method": {"name": "r²SCAN+rVV10 supercell at one k-point, searched from several distortions in PBEsol, with the carrier's self-interaction avoided by taking its energy from an orbital of the distorted, neutral cell and its forces from a run with a twentieth of it", "program": "VASP 6.6.1, with our DFT code for the permittivities", "known_error": "In 34 cases in oxides and halides, of which only three were free holes, it agreed with measurement on whether a carrier traps itself."}, "notes": ["A starting distortion around a single atom was calculated for Te and Y.", "The values leave out spin–orbit coupling.", "The remaining notes are on the crystal's structure and ground state.", "The gap in r²SCAN+rVV10 is typically 20 to 30% too narrow, by our tests.", "With spin–orbit coupling a gap in r²SCAN+rVV10 is usually too narrow, so it needn't be nearer the real one than the gap without."], "caution": "The crystal's structure or ground state is in some doubt; see the notes after the results.", "values": {"trapping_energy_eV": 0.0}, "structure": {"cell": {"a": 4.365, "c": 31.413}, "sites": [["Y", "6c", 0, 0, 0.3969], ["Te", "3a", 0, 0, 0], ["Te", "6c", 0, 0, 0.2196]], "relaxed_in": "r²SCAN+rVV10", "starting_structure": "a calculated one from the Alexandria database"}, "ground_state": {"method": "r²SCAN+rVV10", "program": "our DFT code", "energy_above_hull_meV_per_atom": 74, "magnetic_order": "none"}, "notes_on_the_results": {"notes": ["The supercell has 50 atoms, and its images lie 11.5 Å apart. In that cell, at one mean-value k-point, away from Γ, VASP relaxed five starting distortions with PBEsol, in which none bound the hole, and then the likeliest of them with r²SCAN+rVV10. In r²SCAN+rVV10, at that k-point, the undistorted cell's highest filled orbital is 80% on Te and 20% on Y, counting only what lies within spheres about the atoms.", "No self-trapped hole was found. From the likeliest starting structure it spread too far to count as localised in both functionals, even when the forces that it exerts on the atoms were artificially increased. So the trapping energy is given as 0. A large polaron, wider than the cell, isn't ruled out.", "The remaining notes are on the crystal's structure and ground state.", "The crystal lies 74 meV per atom above another structure of this formula, one from the Materials Project in space group Fddd."]}, "run_times": {"this_property": ["Our DFT code, r²SCAN single point, 2 runs (5 atoms): 5 s (64 k-points) and 9 s (338 k-points) on 4 vCPUs (Intel Xeon).", "Our DFT code, r²SCAN single point with band energies, 3 runs (5 atoms, 64 k-points): from 7 s (bands at 19 k-points) to 9 s (bands at 49 k-points) on 4 vCPUs (Intel Xeon), summing to 24 s.", "Our DFT code, r²SCAN DFPT Γ-point phonons, permittivity and Born charges with their ground state (5 atoms, 100 k-points, 500-point k-mesh for the density and further k-points of its own for the field's response): 71 s on 16 vCPUs (Intel Xeon).", "pydefect, finite-size charge corrections, 2 runs: 2 s each on 4 vCPUs (AMD EPYC)."]}}